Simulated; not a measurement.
{"formula": "GaAs", "space_group": "F-43m", "property": "a dopant's or impurity's charge states, levels and formation energy", "of": {"defect": "interstitial Pt"}, "series": ["Guests between the atoms in GaAs (F-43m)", "Pt between the atoms in different crystals"], "results": {"r²SCAN": {"method": {"name": "r²SCAN supercell at one k-point, searched from several starting structures in PBEsol, corrected for its size, and set against HSE06's band edges, with the energies of the states that are stable or nearly so from a larger supercell of 128 atoms at four k-points", "program": "VASP 6.6.1 for the supercells and the alignment of the band edges, and our DFT code for the host's permittivities, gap in HSE06 and competing phases, with our own scripts for the search, the relaxations and the size correction", "known_error": "As it's run here, against 10 measured levels of interstitials (all in Si or Ge), this method was 0.08 eV off on average, or 7% of the gap (18% at worst), where guessing mid-gap is 27% off. Any that it didn't find in the gap (2) count as at its edge. That passed our mark. As it's run here, against 33 measured levels of 4d and 5d metals on a site (21 in Si or Ge), this method was 0.18 eV off on average, or 14% of the gap (35% at worst), and mostly too high, where guessing mid-gap is 26% off. Any that it didn't find in the gap (5) count as at its edge. That passed our mark. The tests of the method as it's run here weren't blind: the calculation, and our rules for which values count, were refined after results on those cases had been seen, though nothing was fitted to them. Formation energies were checked only for 8 interstitial 3d metals in Si, and were 0.43 eV (16%) from measured ones on average, and mostly too low.", "formation_energies": "They are VASP's, all lowered by 0.01 eV, which is our DFT code's difference from it on single points at a charge of 0, each with its own elements. That is because VASP's PAW files here are lighter."}, "values": {"host_band_gap_in_HSE06_eV": 1.36, "stable_charges": [1, 0], "further_charges_may_be_stable": true, "transition_levels": [{"charges": "+1/0", "above_valence_band_eV": 0.2, "below_conduction_band_eV": 1.16}], "formation_energy_with_fermi_level_at_valence_band_top_eV": {"+3": 3.25, "+1": 2.61, "0": 2.8}, "formation_energy_with_fermi_level_in_mid_gap_eV": 2.8, "growth_for_these_energies": {"favours_the_defect": "most", "chemical_potentials_from_elements_at_0_K_eV": {"Pt": -0.94}, "in_equilibrium_with": ["solid PtAs₂ from the Materials Project", "solid PtGa from Alexandria"]}, "unpaired_electrons": {"+1": 1, "0": 0}}, "bader_charges": {"method": "Bader's partition of r²SCAN's density in our DFT code, on VASP's structures and spins, in units of e. They are usually much smaller than formal charges.", "by_the_cell's_charge": {"+1": {"guest": -0.59, "nearest_neighbours": [{"element": "Ga", "count": 3, "mean_charge": 0.77, "in_the_perfect_crystal": 0.77}, {"element": "As", "count": 3, "mean_charge": -0.59, "in_the_perfect_crystal": -0.77}]}, "0": {"guest": -0.63, "nearest_neighbours": [{"element": "Ga", "count": 3, "mean_charge": 0.78, "in_the_perfect_crystal": 0.77}, {"element": "As", "count": 3, "mean_charge": -0.66, "in_the_perfect_crystal": -0.77}]}}}, "second_code": {"method": "Our DFT code repeated the stable states in r²SCAN as single points on VASP's structures and spins, with its own PAW files and its own energies of the elements. It then searched each for a lower electronic state, with the spin free and the atoms held. The structures, the band edges, any change in a larger supercell and any hydrogen-like estimate are taken from the first calculation, so those aren't checked.", "levels_above_valence_band": {"(+1/0)": {"VASP_eV": 0.2, "dft_eV": 0.2, "difference_as_percent_of_the_gap": 0.2}}, "formation_energy_from_the_elements_in_mid_gap": {"VASP_eV": 1.88, "dft_eV": 1.87, "difference_as_percent": -0.6}, "search_by_charge": {"+1": "It found no state more than 0.05 eV lower.", "0": "It found no state more than 0.05 eV lower."}}, "g0w0": {"method": "Our DFT code ran G₀W₀ from r²SCAN, without spin–orbit coupling, on the host's own cell, with a k-mesh of 4×4×4, and on the defect's closed shells, with the supercell's 54 sites and one k-point. A closed shell's quasiparticle gives the level with the atoms held, and our own code corrects that for the cell's size, taking its charge as a point. VASP's energy of the relaxation that follows is added where an electron leaves, and subtracted where one arrives. A level that takes several electrons at once is the mean of its steps. These levels weren't converged in the cell's size or checked against measurements, and a d or f level can depend strongly on the functional from which G₀W₀ starts.", "host's_gap_eV": 1.41, "levels": {"(+1/0)": {"r²SCAN's_level_as_percent_of_HSE06's_gap": 15, "G₀W₀'s_level_above_its_valence_band_eV": 0.13, "as_percent_of_its_gap": 9, "steps": [{"from_charge": 0, "to_charge": 1, "G₀W₀'s_level_with_the_atoms_held_eV": 0.03, "r²SCAN's_relaxation_energy_eV": 0.16, "change_in_a_larger_supercell_eV": -0.06}]}}}}, "HSE06": {"method": {"name": "HSE06 supercell at one k-point, with the atoms relaxed from where r²SCAN left them after a search in PBEsol, and corrected for its size, with r²SCAN's changes of energy in a larger supercell of 128 atoms at four k-points", "program": "Our DFT code, after the semilocal runs in VASP 6.6.1, with our own scripts for the search, the relaxations and the size correction", "known_error": "As it's run here, against 9 measured levels of interstitials (all in Si or Ge), this method was 0.13 eV off on average, or 12% of the gap (28% at worst), where guessing mid-gap is 26% off. Any that it didn't find in the gap (2) count as at its edge. That missed our pass mark, since it lacked over a fifth of the levels. It gave no value for 1 more. As it's run here, against 33 measured levels of 4d and 5d metals on a site (21 in Si or Ge), this method was 0.12 eV off on average, or 10% of the gap (32% at worst), and mostly too high, where guessing mid-gap is 26% off. Any that it didn't find in the gap (6) count as at its edge. That passed our mark. The tests of the method as it's run here weren't blind: the calculation, and our rules for which values count, were refined after results on those cases had been seen, though nothing was fitted to them."}, "values": {"host_band_gap_eV": 1.36, "stable_charges": [2, 1, 0], "further_charges_may_be_stable": true, "transition_levels": [{"charges": "+2/+1", "above_valence_band_eV": 0.01, "below_conduction_band_eV": 1.34}, {"charges": "+1/0", "above_valence_band_eV": 0.15, "below_conduction_band_eV": 1.21}]}}, "DD-RSH-CAM": {"method": {"name": "DD-RSH-CAM supercell at one k-point, with the atoms relaxed from where r²SCAN left them after a search in PBEsol, and corrected for its size, with r²SCAN's changes of energy in a larger supercell of 128 atoms at four k-points", "program": "Our DFT code, after the semilocal runs in VASP 6.6.1, with our own scripts for the search, the relaxations and the size correction", "known_error": "As it's run here, against 9 measured levels of interstitials (all in Si or Ge), this method was 0.23 eV off on average, or 20% of the gap (54% at worst), and mostly too high, where guessing mid-gap is 26% off. Any that it didn't find in the gap (2) count as at its edge. That missed our pass mark, since it lacked over a fifth of the levels. It gave no value for 1 more. As it's run here, against 31 measured levels of 4d and 5d metals on a site (21 in Si or Ge), this method was 0.17 eV off on average, or 13% of the gap (32% at worst), and mostly too high, where guessing mid-gap is 25% off. Any that it didn't find in the gap (6) count as at its edge. That passed our mark. It gave no value for 2 more. The tests of the method as it's run here weren't blind: the calculation, and our rules for which values count, were refined after results on those cases had been seen, though nothing was fitted to them."}, "values": {"host_band_gap_eV": 1.57, "stable_charges": [1, 0], "further_charges_may_be_stable": true, "transition_levels": [{"charges": "+1/0", "above_valence_band_eV": 0.16, "below_conduction_band_eV": 1.41}], "capture_of_a_carrier": {"check_of_the_relaxation_energy": {"method": "r²SCAN in VASP, on its own structures, corrected for each cell's size", "in_the_first_supercell_at_one_k_point_eV": 0.15, "in_128_atoms_with_four_k_points_eV": 0.09, "note": "If the defect's level is nearly degenerate, those four can hide a real Jahn–Teller distortion, and that cell's value may itself be too low."}, "doubt": "In r²SCAN a larger supercell with four k-points makes the relaxation energy 40% lower. If the defect's level is nearly degenerate, those four can hide a real Jahn–Teller distortion, and that cell's value may itself be too low. Neither cell's value is known to be right. This capture's own is the first cell's, so it and the distance, Huang–Rhys factor, barrier and emission that go with it can't be trusted. The zero-phonon line doesn't depend on it.", "charge_before": 1, "captures": "electron", "zero_phonon_line_eV": 1.41, "relaxation_energy_eV": 0.17, "mean_phonon_energy_meV": 22, "huang_rhys_factor": null, "classical_barrier_to_nonradiative_capture_eV": null, "emission_peak_if_radiative_eV": null, "emission_width_at_300_K_eV": null}}}}, "formation_energy_from_the_elements_in_mid_gap": {"about": "The guest comes from its element at 0 K, and any atom that it replaces returns to its own, so no compound limits their chemical potentials. The Fermi level is in the middle of HSE06's gap, and each method has its own lowest charge there. The elements have r²SCAN's structures and magnetic orders in each method, but for weak moments and moves worth under 0.05 eV, and any change that r²SCAN found in a larger supercell is added in each. Unless it's noted otherwise, the r²SCAN and rev-vdW-DF2 values are VASP's, shifted by our DFT code's difference from it on single points in r²SCAN. The HSE06 value comes from the same code and supercells as its levels, with no dispersion forces. The rev-vdW-DF2 value comes from single points in VASP on r²SCAN's structures and spins, at each charge within 0.5 eV of the lowest in r²SCAN. HSE06's and rev-vdW-DF2's formation energies haven't been checked against measurements. HSE06's value rests on elemental Pt, and a hybrid is poorly suited to a metal with partly filled d bands.", "r²SCAN": {"program": "VASP, shifted towards our DFT code", "charge": 0, "energy_eV": 1.87}, "HSE06": {"program": "our DFT code", "charge": 0, "energy_eV": 1.62, "by_charge_with_fermi_level_at_valence_band_top_eV": {"+2": 1.46, "+1": 1.47, "0": 1.62}}, "rev-vdW-DF2": {"program": "VASP, shifted towards our DFT code", "charge": 0, "energy_eV": 1.96}, "agreement": {"on_the_sign": "they agree", "spread_eV": 0.34, "spread_as_percent_of_the_mean_size": 19}}, "explaining_quantities": {"about": "These are for the first supercell, and the charges that came out stable, except those whose energy is only an estimate. Each functional relaxes from the last one's structure, and stops once it's predicted to gain under 8 meV more (16 in r²SCAN, after its first step), so distances may be a few hundredths of an Å off its own minimum, or still the last one's. One k-point can split bonds that should be equal, by as much as 6% for a soft centre in a narrow gap, and so a splitting of that size doesn't show a real distortion. A guest's move off its site may be false too. Orbitals are Kohn–Sham ones at the supercell's one k-point, which misses the band edges, and count from that functional's own valence-band top with no correction for the cell's charge, so they aren't transition levels. The nearest atoms needn't all be bonded.", "host_band_edges_on_r²SCAN's_structure_with_the_mean_potentials_aligned": {"r²SCAN": {"valence_band_top_eV": 0.0, "conduction_band_bottom_eV": 0.93}, "HSE06": {"valence_band_top_eV": -0.17, "conduction_band_bottom_eV": 1.19}}, "host_static_permittivity_in_r²SCAN_principal_values": [13.6, 13.6, 13.6], "r²SCAN": {"moments_and_shares": "within VASP's atomic spheres", "by_charge": {"+1": {"no_atom_moved_in_this_functional": true, "nearest_atoms_Å": {"As": [2.47, 2.48, 2.54], "Ga": [2.49, 2.51, 2.52]}, "largest_move_of_a_host_atom_Å": 0.18, "the_cell's_moment_μB": 1, "moment_on_the_guest_μB": 0.16, "highest_filled_orbital": {"eV": 0.02, "percent_on_the_guest": 13}, "lowest_empty_orbital": {"eV": 0.27, "percent_on_the_guest": 23}}, "0": {"nearest_atoms_Å": {"Ga": [2.4, 2.54, 2.55], "As": [2.49, 2.49, 2.57]}, "largest_move_of_a_host_atom_Å": 0.24, "the_cell's_moment_μB": 0, "highest_filled_orbital": {"eV": 0.06, "percent_on_the_guest": 16}, "lowest_empty_orbital": {"eV": 1.89, "percent_on_the_guest": 3}}}}, "HSE06": {"moments_and_shares": "Hirshfeld's and Voronoi's, in our DFT code", "by_charge": {"+2": {"nearest_atoms_Å": {"As": [2.45, 2.47, 2.48], "Ga": [2.47, 2.59, 2.6]}, "largest_move_of_a_host_atom_Å": 0.24, "the_cell's_moment_μB": 0, "highest_filled_orbital": {"eV": -0.39, "percent_on_the_guest": 10}, "lowest_empty_orbital": {"eV": 0.61, "percent_on_the_guest": 13}}, "+1": {"nearest_atoms_Å": {"As": [2.47, 2.47, 2.53], "Ga": [2.52, 2.52, 2.53]}, "largest_move_of_a_host_atom_Å": 0.17, "the_cell's_moment_μB": 1, "moment_on_the_guest_μB": 0.19, "highest_filled_orbital": {"eV": -0.04, "percent_on_the_guest": 8}, "lowest_empty_orbital": {"eV": 0.6, "percent_on_the_guest": 16}}, "0": {"nearest_atoms_Å": {"Ga": [2.4, 2.54, 2.55], "As": [2.47, 2.48, 2.56]}, "largest_move_of_a_host_atom_Å": 0.23, "the_cell's_moment_μB": 0, "highest_filled_orbital": {"eV": 0.0, "percent_on_the_guest": 9}, "lowest_empty_orbital": {"eV": 2.32, "percent_on_the_guest": 4}}}}, "DD-RSH-CAM": {"moments_and_shares": "Hirshfeld's and Voronoi's, in our DFT code", "by_charge": {"+2": {"is_settled": false, "nearest_atoms_Å": {"As": [2.45, 2.46, 2.48], "Ga": [2.47, 2.59, 2.59]}, "largest_move_of_a_host_atom_Å": 0.23, "the_cell's_moment_μB": 0, "highest_filled_orbital": {"eV": -0.38, "percent_on_the_guest": 10}, "lowest_empty_orbital": {"eV": 0.66, "percent_on_the_guest": 12}}, "+1": {"nearest_atoms_Å": {"As": [2.47, 2.47, 2.52], "Ga": [2.51, 2.52, 2.53]}, "largest_move_of_a_host_atom_Å": 0.17, "the_cell's_moment_μB": 1, "moment_on_the_guest_μB": 0.18, "highest_filled_orbital": {"eV": -0.04, "percent_on_the_guest": 6}, "lowest_empty_orbital": {"eV": 0.63, "percent_on_the_guest": 15}}, "0": {"nearest_atoms_Å": {"Ga": [2.4, 2.54, 2.55], "As": [2.47, 2.48, 2.56]}, "largest_move_of_a_host_atom_Å": 0.22, "the_cell's_moment_μB": 0, "highest_filled_orbital": {"eV": 0.0, "percent_on_the_guest": 8}, "lowest_empty_orbital": {"eV": 2.33, "percent_on_the_guest": 4}}}}}, "structure": {"host": {"relaxed_in": "r²SCAN", "relaxed_by": "our DFT code", "cell": {"a": 5.668}, "sites": [["Ga", "4a", 0, 0, 0], ["As", "4c", 0.25, 0.25, 0.25]], "starting_structure": "a measured one from the Crystallography Open Database"}, "defect_in_r²SCAN": {"supercell_vectors_Å": [[-8.502, 0.0, 8.502], [0.0, 8.502, 8.502], [-8.502, 8.502, 0.0]], "the_16_nearest_atoms_from_the_guest_by_charge_Å": {"+1": [["As", -0.8, -0.81, -2.2], ["As", 2.2, -0.8, 0.81], ["Ga", 0.68, -2.3, -0.68], ["Ga", -2.32, 0.75, -0.59], ["Ga", 0.6, 0.76, 2.32], ["As", -0.83, 2.24, 0.84], ["As", 2.0, 2.05, -1.99], ["Ga", 0.62, 0.69, -3.5], ["Ga", 3.5, 0.7, -0.6], ["Ga", 0.62, 3.56, -0.61], ["Ga", -2.14, -2.11, 2.16], ["As", -0.77, -3.61, 0.78], ["As", -3.65, -0.74, 0.79], ["As", -0.77, -0.74, 3.66], ["As", 2.12, -3.61, -2.1], ["As", -3.61, 2.12, -2.09]], "0": [["Ga", 0.65, -2.21, -0.66], ["As", -0.95, -0.65, -2.2], ["As", 2.21, -0.65, 0.95], ["Ga", -2.33, 0.79, -0.63], ["Ga", 0.65, 0.79, 2.33], ["As", -0.84, 2.27, 0.86], ["As", 1.98, 2.1, -1.96], ["Ga", 0.57, 0.74, -3.47], ["Ga", 3.48, 0.74, -0.57], ["Ga", -2.17, -2.03, 2.18], ["Ga", 0.59, 3.6, -0.58], ["As", -0.79, -3.53, 0.8], ["As", -3.67, -0.65, 0.81], ["As", -0.79, -0.65, 3.68], ["As", 2.08, -3.51, -2.07], ["Ga", -2.32, -2.2, -3.45]]}}}, "notes": {"on all the methods": ["Charges from +4 to 0 were calculated, in a supercell of 54 atoms whose images lie 12.0 Å apart. There, at one mean-value k-point, away from Γ, VASP relaxed 53 defect structures with PBEsol, and then, with r²SCAN, the best at each charge that the defect held. A relaxation stops, often at its first step in the second functional, once it is predicted to gain under 4 meV more in the first or 8 meV in the second (16 after its first step), and that gain is counted. One that runs out of steps may have up to 50 meV left. The size correction (after Kumagai and Oba) uses a static permittivity of 13.6. Of the structures in PBEsol, 36 began from random places, at charges of +2, +1 and 0. Where PBEsol left other forms near the best there, the lowest few were relaxed in r²SCAN too. That stage found no clearly lower state that is counted. Since the first supercell's size can decide between close structures, one more of them, at a charge of 0, was relaxed in r²SCAN in a larger one too. No clearly lower state came of that.", "Only its likeliest places and some random ones were calculated, so a lower one may have been missed.", "A guest that takes a host atom's site, and leaves that atom between the others, can count as this defect too, but the search often misses such forms. The values aren't compared with those of the two as separate defects, which may cost less.", "Only the nearest neighbours are listed, so longer bonds may be left out.", "Every value leaves out spin–orbit coupling, which in r²SCAN narrows the host's gap by 0.11 eV (11%). It is strong in the 5d shell of Pt, so any level or spin that involves that shell is less sure.", "The host was relaxed with its symmetry kept. On a coarser k-mesh that both codes took, VASP's gap with the supercell's PAW files differs from our DFT code's in HSE06 by −0.016 eV (−1.2%), and in DD-RSH-CAM by −0.075 eV (−4.7%). The conduction-band bottom is set by our DFT code's gap, so depths below it from VASP's cells would change by as much against VASP's own.", "DD-RSH-CAM's share of exact exchange comes from the electronic permittivity in r²SCAN, and wasn't made self-consistent. Fitted to the screening in the random-phase approximation on r²SCAN's bands, its inverse range is 1.20 Å⁻¹.", "The search can still miss a lower structure. In 91 settled defects of a random sample, twelve further random starting structures at each charge that they held lowered the least energy at some Fermi level by over 0.1 eV in 11, in r²SCAN's first supercell. The median of those falls was 0.4 eV (17% of the gap), and the largest 1.9 eV. Counting unstable charges too, 27 of 424 states fell by over 0.1 eV. This record's values include no such further random structures.", "To scale any error here, 0.1 eV is 7.4% of this crystal's gap in HSE06. The tests and other runs of ours that the methods' notes cite mostly used earlier builds of the programs."], "on r²SCAN": ["Aligned by the mean electrostatic potential, HSE06's valence-band top lies 0.17 eV below r²SCAN's, and its conduction-band bottom 0.25 eV above r²SCAN's, whose gap is 0.93 eV with the supercell's settings. Unless it is said below, a deep level stays put while those edges move, so its depth changes by that edge's shift.", "With r²SCAN, VASP also relaxed the states that are stable or nearly so in a larger supercell, of 128 atoms whose images lie 16.0 Å apart, and corrected them likewise. That changed their energies by +0.20 eV at +2, +0.18 eV at +1 and +0.12 eV at 0. In that cell they and the perfect crystal were last relaxed with four k-points in place of one, which by itself changed their energies by up to 0.11 eV, except that a state with a trapped or a widely spread carrier kept one, and takes that change from a state without it. The results include those changes, while the structures and the relaxation that follows a capture are the first cell's. Any other charge takes the change of the nearest one that was repeated. Counting from the valence-band top, the first cell alone gave (+1/0) at 0.26 eV. A still larger cell might move the formation energy by up to as much again, either way.", "Where one more hole or electron leaves the structure and the other spins much as they were, the number of such carriers that are taken to move with their band edge grows by at most one, and beyond the stable charges it doesn't fall. ", "At a charge of +1, with one unpaired electron and 52% of the atoms' spin on one Pt and two As, it has 3 As at 2.47 to 2.54 Å and 3 Ga at 2.49 to 2.52 Å. At a charge of 0, it has 3 Ga at 2.40 to 2.55 Å and 3 As at 2.49 to 2.57 Å.", "From its element at 0 K, whatever else that would form, it costs 0.94 eV less.", "The atoms then move, by 2.7 amu^½ Å in mass-weighted distance, and give 0.15 eV to phonons. Of that relaxation, 0.02 eV is the correction for the cell's size, mostly for the ions' polarisation beyond it. The motion and its forces are only those within the cell. By the forces that set off that motion, the phonons' mean energy is 20 meV. Any error in HSE06's gap passes into these energies. This isn't the light of a transition within Pt's own d or f shells, which wasn't calculated. In our tests of an earlier version of this method in GaN, emission peaks were 0.15 to 0.9 eV too low, or 4 to 26% of its gap. In r²SCAN a larger supercell with four k-points makes the relaxation energy 40% lower. If the defect's level is nearly degenerate, those four can hide a real Jahn–Teller distortion, and that cell's value may itself be too low. Neither cell's value is known to be right. This capture's own is the first cell's, so it and the distance, Huang–Rhys factor, barrier and emission that go with it can't be trusted. The zero-phonon line doesn't depend on it.", "Where Pt has a partly filled d or f shell, its levels are less sure, since r²SCAN misplaces such a shell. No run was made at a negative charge, since the search stops where PBEsol shows no level of the defect's own for more electrons, so such a state isn't ruled out.", "These numbers aren't settled, and are only for information. With the Fermi level at the valence-band top, the formation energy came out at 2.70 eV at a charge of +2.", "With the Fermi level at the valence-band top, the formation energy is 4.07 eV at a charge of +4. By these runs that charge is never stable, and in a larger cell the defect may not keep it.", "At a charge of +3, where it isn't stable, the last carriers may be the band's own, which only so small a cell holds near the defect.", "The chemical potentials rest on energies at 0 K in r²SCAN, by our DFT code, of the elements, the host and any competing phases, each relaxed within its symmetry and searched for lower magnetic states in small cells. Those phases were picked from lists of known and predicted crystals by earlier calculations and learned potentials' estimates, so one may have been missed. Unmeasured cells that seem to be only the host with a little of the guest weren't counted."], "on HSE06": ["Our DFT code then relaxed the perfect cell and six of the defect's structures in HSE06, on the same lattice. The perfect cell's atoms hardly moved. The valence-band top is the perfect cell's highest level, moved by HSE06's step from its k-point to the true top, and the gap of 1.4 eV is HSE06's by our DFT code.", "The study in r²SCAN doesn't give +2 as a stable charge. In the hybrid, our test of the orbitals doesn't show the last carriers there to be the band's own. They may still lie largely on the host's atoms, so that charge is less sure.", "At each structure's end our DFT code searched for a lower electronic state, with the net spin free. The atoms were held in that search, so it can miss a state that is lower only once they have moved. For the states that count it found none more than 0.03 eV lower.", "With r²SCAN, VASP also relaxed the states that are stable or nearly so in a larger supercell, of 128 atoms whose images lie 16.0 Å apart, and corrected them likewise. That changed their energies by +0.20 eV at +2, +0.18 eV at +1 and +0.12 eV at 0. In that cell they and the perfect crystal were last relaxed with four k-points in place of one, which by itself changed their energies by up to 0.11 eV, except that a state with a trapped or a widely spread carrier kept one, and takes that change from a state without it. HSE06 wasn't run in that cell, and its energies at those charges are given the same changes. Any other charge takes the change of the nearest one that was repeated.", "As the Fermi level rises through the gap, the defect's charge goes from +2 to +1, then 0. (+2/+1) lies 0.01 eV above the valence-band top and 1.34 eV below the conduction-band bottom. (+1/0) lies 0.15 eV above the valence-band top and 1.21 eV below the conduction-band bottom. No negative state was found to be stable in the gap.", "Counting from the valence-band top, the study from r²SCAN's energies, in the same gap, has (+1/0) at 0.20 eV.", "At a charge of +2, it has 3 As at 2.45 to 2.48 Å and 3 Ga at 2.47 to 2.60 Å. At a charge of +1, with one unpaired electron and 54% of the atoms' spin on one Pt and two As, it has 3 As at 2.47 to 2.53 Å and 3 Ga at 2.52 Å. At a charge of 0, it has 3 Ga at 2.40 to 2.55 Å and 3 As at 2.47 to 2.56 Å.", "The defect's own relaxation in HSE06 gained 0.02 eV at +4, 0.02 eV at +3, 0.01 eV at +2, 0.02 eV at +1 and 0.01 eV at 0.", "Where Pt has a partly filled d or f shell, its levels are less sure, since its starting structures and spins come from semilocal functionals, and a hybrid too can misplace such a shell. No run was made at a negative charge, since the search stops where PBEsol shows no level of the defect's own for more electrons, so such a state isn't ruled out. That near the valence-band top, and at so high a charge, (+2/+1) may not lie in the gap at all, given the error of the correction for the cell's size.", "The charge +1 is stable by only 0.07 eV, which is within this method's error, so it may not be stable at all."], "on DD-RSH-CAM": ["Our DFT code then relaxed the perfect cell and six of the defect's structures in DD-RSH-CAM, on the same lattice. The perfect cell's atoms hardly moved. The valence-band top is the perfect cell's highest level, moved by DD-RSH-CAM's step from its k-point to the true top, and the gap of 1.6 eV is DD-RSH-CAM's by our DFT code. DD-RSH-CAM's share of exact exchange falls from 100% at short range to 9% at long range, which is the inverse of the crystal's electronic permittivity, and is half way between at 0.4 Å.", "A charge of +2 isn't counted, since its last carriers may belong to the host, and stay near the defect only in so small a cell. But it may be a real state of the defect.", "At each structure's end our DFT code searched for a lower electronic state, with the net spin free. The atoms were held in that search, so it can miss a state that is lower only once they have moved. For the states that count it found none more than 0.03 eV lower.", "With r²SCAN, VASP also relaxed the states that are stable or nearly so in a larger supercell, of 128 atoms whose images lie 16.0 Å apart, and corrected them likewise. That changed their energies by +0.20 eV at +2, +0.18 eV at +1 and +0.12 eV at 0. In that cell they and the perfect crystal were last relaxed with four k-points in place of one, which by itself changed their energies by up to 0.11 eV, except that a state with a trapped or a widely spread carrier kept one, and takes that change from a state without it. DD-RSH-CAM wasn't run in that cell, and its energies at those charges are given the same changes. Any other charge takes the change of the nearest one that was repeated.", "As the Fermi level rises through the gap, the defect's charge seems to go from +2 to +1, then 0. (+2/+1) isn't settled, and came out 0.04 eV above the valence-band top and 1.53 eV below the conduction-band bottom. (+1/0) lies 0.16 eV above the valence-band top and 1.41 eV below the conduction-band bottom. No negative state was found to be stable in the gap.", "Counting from the valence-band top, the study from r²SCAN's energies, in HSE06's gap of 1.4 eV, has (+1/0) at 0.20 eV.", "At a charge of +2, it has 3 As at 2.45 to 2.48 Å and 3 Ga at 2.47 to 2.59 Å. At a charge of +1, with one unpaired electron and 51% of the atoms' spin on one Pt and two As, it has 3 As at 2.47 to 2.52 Å and 3 Ga at 2.52 Å. At a charge of 0, it has 3 Ga at 2.40 to 2.55 Å and 3 As at 2.47 to 2.56 Å.", "The defect's own relaxation in DD-RSH-CAM gained 0.01 eV at +4, 0.01 eV at +3, 0.01 eV at +2, 0.01 eV at +1 and 0.01 eV at 0.", "At a charge of +1 the defect can capture an electron from the conduction-band bottom, which frees 1.41 eV. The atoms then move, by 2.6 amu^½ Å in mass-weighted distance, and give 0.17 eV to phonons. Of that relaxation, 0.02 eV is the correction for the cell's size, mostly for the ions' polarisation beyond it. The motion and its forces are only those within the cell. By the forces that set off that motion, the phonons' mean energy is 22 meV. Any error in DD-RSH-CAM's gap passes into these energies. This isn't the light of a transition within Pt's own d or f shells, which wasn't calculated. This hybrid's light, as it's calculated here, wasn't checked against measurement. In r²SCAN a larger supercell with four k-points makes the relaxation energy 40% lower. If the defect's level is nearly degenerate, those four can hide a real Jahn–Teller distortion, and that cell's value may itself be too low. Neither cell's value is known to be right. This capture's own is the first cell's, so it and the distance, Huang–Rhys factor, barrier and emission that go with it can't be trusted. The zero-phonon line doesn't depend on it.", "Where Pt has a partly filled d or f shell, its levels are less sure, since its starting structures and spins come from semilocal functionals, and a hybrid too can misplace such a shell. No run was made at a negative charge, since the search stops where PBEsol shows no level of the defect's own for more electrons, so such a state isn't ruled out. That near the valence-band top, and at so high a charge, (+2/+1) may not lie in the gap at all, given the error of the correction for the cell's size."]}, "run_times": ["HSE06 single point, with a search for lower states, in our DFT code (54 atoms): 16 s on one H100.", "HSE06 relaxation, with a search for lower states, in our DFT code (54 atoms): 10 s on one H100.", "HSE06 band edges of the host in our DFT code (2 atoms): 6 s on 16 vCPUs (AMD EPYC).", "HSE06 relaxation, with a search for lower states, in our DFT code, 6 runs (55 atoms): 14 to 32 s each on one H200.", "DD-RSH-CAM single point, with a search for lower states, in our DFT code (54 atoms): 23 s on one H100.", "DD-RSH-CAM relaxation, with a search for lower states, in our DFT code (54 atoms): 14 s on one H100.", "DD-RSH-CAM band edges of the host in our DFT code (2 atoms): 8 s on 16 vCPUs (AMD EPYC).", "DD-RSH-CAM relaxation, with a search for lower states, in our DFT code, 6 runs (55 atoms): 20 to 49 s each on one H200.", "DD-RSH-CAM single point, with a search for lower states, in our DFT code (55 atoms): 11 s on one H200.", "DD-RSH-CAM relaxation, with a search for lower states, in our DFT code (55 atoms): 1,220 s on 8 vCPUs (Intel Xeon).", "HSE06 single point of a reference in our DFT code (1 atoms): 9 s on 8 vCPUs (AMD EPYC).", "r²SCAN single point, with a search for lower states, in our DFT code, 3 runs (54 to 55 atoms): 50 to 127 s each on 8 vCPUs (AMD EPYC, Intel Xeon).", "r²SCAN single point of a reference in our DFT code (1 atoms): 3 s on 8 vCPUs (AMD EPYC).", "G₀W₀ of the host in our DFT code (2 atoms): 7 s on 16 vCPUs (AMD EPYC).", "G₀W₀ of a doped supercell in our DFT code (55 atoms): 59 s on 16 vCPUs (AMD EPYC)."]}